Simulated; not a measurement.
{"formula": "Rb2Ag2MgBr6", "space_group": "C2/m", "property": "electric field gradients and quadrupole couplings", "method": {"name": "r²SCAN+rVV10", "program": "dft", "known_error": "In our tests on 74 crystals, 83 quadrupole couplings of various elements lay typically 10% from the measured ones, and within 25% four times in five, though small ones can be far off."}, "notes": ["The gradients are for atoms at rest. Vzz is the tensor's principal value of largest size. A coupling is the size of eQVzz/h, for the isotope's tabulated quadrupole moment Q (Stone, IAEA, INDC(NDS)-0833, 2021). A site's number counts its element's sites in the structure's order.", "The remaining notes are on the crystal's structure and ground state.", "r²SCAN+rVV10 puts Cu's and Ag's filled d levels too high, so such a compound's gap is typically 1 to 2 eV too narrow, and can close."], "caution": "Some of these results are doubtful; see the notes after them.", "structure": {"cell": {"a": 14.465, "b": 7.486, "c": 7.367, "beta": 120.96}, "sites": [["Rb", "4i", 0.2486, 0, 0.7004], ["Ag", "4i", 0.4187, 0, 0.2851], ["Mg", "2a", 0, 0, 0], ["Br", "4i", 0.2143, 0, 0.1286], ["Br", "8j", 0.0485, 0.245, 0.2952]], "relaxed_in": "r²SCAN+rVV10", "starting_structure": "a calculated one from the Alexandria database"}, "values": {"sites": {"Rb": {"Vzz_1e21_V_per_m2": -1.19, "asymmetry": 0.06, "isotope": "87Rb", "quadrupole_coupling_size_MHz": 3.83, "highest_NQR_line_MHz": 1.92}, "Ag": {"Vzz_1e21_V_per_m2": 13.0, "asymmetry": 0.44}, "Mg": {"Vzz_1e21_V_per_m2": 1.0, "asymmetry": 0.12, "isotope": "25Mg", "quadrupole_coupling_size_MHz": 4.8, "highest_NQR_line_MHz": 1.44}, "Br1": {"Vzz_1e21_V_per_m2": 24.1, "asymmetry": 0.03, "Vzz_axis": "along its bonds to Ag and Mg", "isotope": "79Br", "quadrupole_coupling_size_MHz": 180, "highest_NQR_line_MHz": 89.9}, "Br2": {"Vzz_1e21_V_per_m2": 17.1, "asymmetry": 0.84, "Vzz_axis": "at 22° to its shortest bond (to Ag)", "isotope": "79Br", "quadrupole_coupling_size_MHz": 128, "highest_NQR_line_MHz": 71.2}}}, "ground_state": {"method": "r²SCAN+rVV10", "program": "dft", "energy_above_hull_meV_per_atom": 69, "magnetic_order": "none"}, "notes_on_the_results": {"notes": ["By Löwdin's projections, Br1's p orbital along the axis of Vzz holds 1.79 electrons, and the two across it 1.95 each on average; Br2's p orbital along the axis of Vzz holds 1.81 electrons, and the two across it 1.93 each on average. These counts move charge from anions to cations, so they compare only between sites with like neighbours, and to about 0.03 electron. In our tests an imbalance of under 0.2 electron followed the gradient poorly.", "Where the asymmetry is near 1, Vzz's sign and axis say little."]}, "run_times": {"this_property": ["r²SCAN+rVV10 single point with electric field gradients (11 atoms, 120 k-points): 14 s on 16 vCPUs (Intel Xeon).", "r²SCAN+rVV10 single point (11 atoms, 120 k-points): 10 s on 16 vCPUs (Intel Xeon).", "Together these used 6.4 vCPU-minutes."]}}